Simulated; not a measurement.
{"material": "Gd on AlGaAs₂(110)", "family": "semiconductors under one contact", "design": {"semiconductor": "AlGaAs2", "face": "(110)", "contact": "Gd"}, "name": "Gd on AlGaAs₂(110)", "semiconductor": "AlGaAs2", "semiconductor_face": "(110)", "contact": "Gd", "contact_structure": "hcp", "contact_space_group": "P6_3/mmc", "spin": "none, so any magnetic order is left out", "terminating_element": null, "segregated_element": null, "method": "Periodic cells of alternating semiconductor and contact, each with two interfaces and its own orientation of the contact, which takes the strain. The learned potential PET-MAD chose each cell's endings and arrangement. Our DFT code then relaxed all but the semiconductor's middle in r²SCAN (PAW, 480 eV). A barrier joins r²SCAN's Fermi level to the bulk's HSE06 band edges through the electrostatic potential in that middle, with spin–orbit coupling in the valence edge. It and the interface energy are means of the cell's two interfaces. The interface energy is against the bulk semiconductor and the strained contact, whose strain energy is the learned potential's, at the chemical potentials given, which are in the middle of any range that is left free, and against the pure element for any added atoms. That with no reservoir has each cell at the potentials that favour it least, of those that the two crystals allow with the difference between the two mixed elements held as given. A relaxation has settled once its forces are under 0.12 eV/Å and the next step promises under 0.03 eV, or once they are under 0.35 eV/Å and two steps have gained under 0.03 eV.", "check_against_measurements": {"summary": "The calculated electron barriers were compared with 84 published values, for cleanly laid metals and a few silicides on 16 semiconductors, and their difference between two semiconductors under one contact was 0.42 eV off (root mean square), or 0.38 eV without two partly finished cases. Diamond, SiC, GaN and ZnO were then set aside, as their barriers had been 0.6 to 1.2 eV off in separate checks of changing the contact, and on the other eleven it was 0.30 eV off, against 0.58 eV for predicting none, with barriers that were 0.16 eV too low on average, and nearly 0.4 eV on ZnS, ZnTe and CdTe. The difference between two contacts on one III–V crystal was worse than predicting none, and so was that between two nitrides or other such compounds on Si or Ge. On Ge, counting a later comparison, six of the seven contacts that were calculated under 0.35 eV measure 0.49 to 0.60. The ordered alloys, InAs, GaSb, AlSb, AlP, BP, BAs, BeTe, CdSe, the polar faces of CdS, compound contacts on any of these but Si and Ge, hole barriers, interface energies and the effect of changing the face are unchecked.", "properties": {"electron barrier": {"bar": "missed, with an error in a change of 0.42 eV, against a bar of 0.40 and 1.50 for predicting no change, once two partly finished cases are counted", "least_change_taken_as_resolved": "0.45 eV"}}, "failed": {"a barrier's change between two contacts on one III–V crystal": "an error in a change of 0.22 eV, against a bar of 0.40 and 0.17 for predicting no change", "a barrier's change between two nitrides or other such compounds on Si or Ge": "an error in a change of 0.36 eV, against a bar of 0.40 and 0.26 for predicting no change"}}, "known_limit": "Where our DFT code holds a lanthanide's 4f shell in the core, it uses pslibrary's PAW files with an added f projector. That projector was set by agreement with VASP, so a repeat in VASP isn't wholly independent.", "notes": ["arsenic's chemical potential is against its layers as r²SCAN relaxed them, which lie much further apart than in grey arsenic", "the 4f electrons of Gd are held in the core, as for a trivalent atom", "every interface is clean and at 0 K; the search lets the outer 3 to 4 Å of each crystal mix, which for a reactive metal can take up most or all of the contact, as that may be only 11 Å thick", "the search is short and can miss the lowest arrangement, and the barriers have no image lowering or band bending", "the k-mesh is shifted to leave out the zone's centre, so states at a band's very edge aren't sampled; a negative barrier means that the Fermi level lies in the band, and its size is rough", "VASP supplied the band edges' small steps from the k-mesh to the true extrema, and the spin–orbit shift", "the learned potential was given Y in place of Gd", "the two mixed elements' chemical potentials differ as the energies of formation of AlAs and GaAs do, or as nearly as the contact allows", "AlGaAs₂ is an ordered crystal, which stands for the alloy with equal parts", "a parent compound's calculated gap is 0.2 to 0.4 eV too narrow, so this crystal's is probably narrower than the real alloy's"], "caution": "Some of these results are doubtful; see the notes after them.", "electron_barrier_eV": 0.76, "hole_barrier_eV": 0.98, "hse06_band_gap_eV": 1.74, "interface_energy_J_per_m2": -3.21, "interface_energy_with_no_reservoir_J_per_m2": -2.96, "values_are": "means over the cells", "cells_without_a_result": 0, "barrier_standard_error_eV": 0.14, "barrier_standard_error_is": "from the 0.14 eV by which such a contact's cells usually scatter", "chemical_potentials_against_the_elements_eV": {"Al": -0.79, "Ga": -0.45, "As": -0.45, "Gd": 0.0}, "cells": [{"contact_face": "(0001)", "contact_strains_percent": [3.5, -5.8], "area_angstrom2": 113.8, "formula": "Al35As77Ga34Gd51", "electron_barrier_eV": 0.76, "hole_barrier_eV": 0.98, "interface_energy_J_per_m2": -3.21, "depth_of_the_deepest_atom_whose_bonding_differs_from_the_bulks_angstrom": 3.8, "k_mesh": [4, 2, 1], "largest_force_eV_per_angstrom": 0.084, "relaxation_settled": true, "thickest_mixed_layer_angstrom": 7.8, "contact_atoms": 51, "contact_atoms_over_3.6_angstrom_from_the_semiconductors": 4, "structure_from_the_learned_potential": {"lattice_angstrom": [[-8.029, 5.667, 0.0], [-4.015, -11.333, 0.0], [-1.297, 7.461, 42.678]], "species": ["Ga", "Gd", "Gd", "Gd", "As", "Gd", "Gd", "Gd", "Gd", "Gd", "As", "As", "As", "As", "Gd", "Gd", "Gd", "As", "Gd", "Gd", "Gd", "Gd", "As", "Gd", "As", "As", "As", "Ga", "As", "Gd", "Gd", "Gd", "Al", "Al", "As", "Al", "Al", "Gd", "Ga", "As", "As", "As", "As", "Ga", "Ga", "As", "Ga", "Ga", "Al", "Al", "Al", "Al", "Al", "Al", "As", "As", "As", "As", "As", "Ga", "As", "Ga", "As", "Ga", "As", "Ga", "As", "Ga", "As", "Al", "Al", "Al", "Al", "Al", "As", "As", "As", "As", "As", "Ga", "As", "Ga", "As", "Ga", "As", "Ga", "As", "Ga", "As", "Al", "Al", "Al", "Al", "Al", "As", "As", "As", "As", "As", "Ga", "As", "Ga", "As", "Ga", "As", "Ga", "As", "Ga", "As", "Al", "Al", "Al", "Al", "Al", "As", "As", "As", "As", "As", "Ga", "As", "Ga", "As", "Ga", "As", "Ga", "As", "Ga", "As", "As", "As", "As", "As", "As", "Al", "Al", "Al", "Al", "Al", "Ga", "Ga", "Ga", "Ga", "As", "Ga", "As", "As", "As", "As", "Gd", "As", "As", "Al", "Gd", "As", "As", "Gd", "Gd", "Gd", "Al", "Al", "As", "Ga", "Al", "Gd", "Gd", "Gd", "Gd", "As", "Gd", "Al", "Gd", "As", "Gd", "As", "As", "Gd", "Gd", "Gd", "Gd", "Gd", "Gd", "Gd", "Gd", "Gd", "Ga", "As", "Gd", "Gd", "Gd", "Gd", "Gd", "Gd", "Gd", "Gd", "Gd", "Gd"], "cartesian_positions_angstrom": [[-3.368, 1.802, -19.457], [-6.395, -0.722, -17.994], [-6.45, 2.711, -18.763], [-8.957, -3.245, -18.156], [-10.593, -5.525, -18.33], [-1.28, -0.696, -18.942], [-1.674, -4.647, -18.695], [-4.5, -8.663, -18.774], [-5.271, -4.286, -18.305], [-7.781, -6.681, -18.536], [-8.884, -0.875, -16.714], [-0.675, -2.667, -16.984], [-3.765, -1.793, -18.241], [-5.698, -7.635, -16.501], [-3.545, 1.395, -16.433], [-11.335, -6.278, -15.721], [-3.435, -5.905, -15.836], [-5.526, -4.112, -15.383], [-7.75, 1.293, -15.04], [-3.261, -2.199, -15.489], [-7.478, -2.333, -14.572], [-7.418, -6.175, -14.79], [-5.474, 3.16, -14.7], [-4.206, -8.802, -14.235], [-9.667, -4.432, -14.212], [-2.14, -4.085, -13.679], [-1.76, 0.163, -14.336], [-9.782, -0.911, -13.516], [-5.373, -0.293, -14.963], [-4.738, -4.465, -12.571], [-4.02, 1.467, -12.849], [-10.04, -6.724, -12.204], [-7.025, -2.205, -11.44], [-9.435, -3.06, -12.083], [-7.235, -6.784, -12.027], [-5.584, -8.459, -11.558], [-3.511, -7.135, -11.841], [-1.951, -1.772, -12.023], [-4.819, -1.505, -12.592], [-1.93, -4.047, -10.128], [-6.04, 1.806, -10.432], [-10.019, -4.404, -10.074], [-6.008, -4.072, -9.933], [-7.932, 0.014, -10.304], [-8.062, 5.31, -10.196], [-2.145, 1.113, -10.035], [-3.886, -5.552, -9.894], [-7.86, -5.651, -9.866], [-4.409, -0.092, -10.228], [-9.968, -2.839, -8.042], [-6.015, -8.599, -8.063], [-2.009, -2.817, -8.009], [-6.03, 2.792, -8.108], [-6.035, -2.731, -7.919], [-8.017, -1.316, -8.082], [-3.998, -7.13, -8.05], [-8.0, -7.171, -7.988], [-8.017, 4.223, -7.975], [-4.037, -1.36, -8.101], [-8.029, -5.667, -6.022], [-6.022, 1.422, -6.022], [-8.029, 0.0, -6.022], [-10.037, -4.245, -6.022], [-4.015, -5.667, -6.022], [-6.022, -9.911, -6.022], [-4.015, 0.0, -6.022], [-6.022, -4.245, -6.022], [0.0, 0.0, -6.022], [-2.007, -4.245, -6.022], [-6.022, 2.833, -4.015], [-10.037, -2.833, -4.015], [-6.022, -8.5, -4.015], [-6.022, -2.833, -4.015], [-2.007, -2.833, -4.015], [-8.029, -7.089, -4.015], [-8.029, -1.422, -4.015], [-4.015, -7.089, -4.015], [-4.015, -1.422, -4.015], [-8.029, 4.245, -4.015], [-8.029, -5.667, -2.007], [-6.022, 1.422, -2.007], [-8.029, 0.0, -2.007], [-10.037, -4.245, -2.007], [-4.015, -5.667, -2.007], [-6.022, -9.911, -2.007], [-4.015, 0.0, -2.007], [-6.022, -4.245, -2.007], [0.0, 0.0, -2.007], [-2.007, -4.245, -2.007], [-6.022, 2.833, 0.0], [-10.037, -2.833, 0.0], [-6.022, -8.5, 0.0], [-6.022, -2.833, 0.0], [-2.007, -2.833, 0.0], [-8.029, -7.089, 0.0], [-8.029, -1.422, 0.0], [-4.015, -7.089, 0.0], [-4.015, -1.422, 0.0], [-8.029, 4.245, 0.0], [-8.029, -5.667, 2.007], [-6.022, 1.422, 2.007], [-8.029, 0.0, 2.007], [-10.037, -4.245, 2.007], [-4.015, -5.667, 2.007], [-6.022, -9.911, 2.007], [-4.015, 0.0, 2.007], [-6.022, -4.245, 2.007], [0.0, 0.0, 2.007], [-2.007, -4.245, 2.007], [-6.022, 2.833, 4.015], [-10.037, -2.833, 4.015], [-6.022, -8.5, 4.015], [-6.022, -2.833, 4.015], [-2.007, -2.833, 4.015], [-8.029, -7.089, 4.015], [-8.029, -1.422, 4.015], [-4.015, -7.089, 4.015], [-4.015, -1.422, 4.015], [-8.029, 4.245, 4.015], [-8.029, -5.667, 6.022], [-6.022, 1.422, 6.022], [-8.029, 0.0, 6.022], [-10.037, -4.245, 6.022], [-4.015, -5.667, 6.022], [-6.022, -9.911, 6.022], [-4.015, 0.0, 6.022], [-6.022, -4.245, 6.022], [0.0, 0.0, 6.022], [-2.007, -4.245, 6.022], [-8.012, 4.18, 7.964], [-8.025, -6.95, 8.238], [-8.033, -1.398, 8.042], [-4.056, -7.058, 8.066], [-4.042, -1.472, 8.03], [-6.112, -8.426, 7.923], [-10.059, -2.757, 7.957], [-5.91, 2.89, 7.988], [-6.068, -2.857, 8.028], [-2.029, -2.851, 8.025], [-7.919, 5.665, 9.851], [-7.992, 0.179, 9.939], [-4.112, 0.096, 9.897], [-8.404, -5.063, 10.98], [-10.278, -3.913, 10.049], [-4.051, -5.59, 10.083], [-2.002, 1.428, 9.93], [-6.108, -4.189, 10.112], [-5.981, 1.611, 10.061], [-2.046, -4.071, 10.142], [-6.786, -7.366, 11.257], [-7.404, 4.349, 11.965], [-7.908, -1.101, 12.08], [-5.95, -2.919, 12.178], [-1.824, 0.28, 12.438], [-4.361, -6.683, 12.482], [-4.519, -0.728, 12.388], [-10.153, -2.815, 12.63], [-10.057, 0.594, 12.705], [-6.341, 1.594, 12.896], [-3.549, -2.643, 13.633], [-8.815, 3.33, 13.7], [-3.461, 2.438, 13.532], [-8.234, -4.964, 13.598], [-10.99, -5.455, 13.922], [-6.981, -1.62, 14.693], [-5.43, -4.922, 14.597], [-4.928, -8.699, 14.997], [-3.795, 0.254, 15.302], [-10.029, -1.188, 15.383], [-8.613, -7.345, 15.545], [-8.622, 5.069, 15.874], [-9.733, 1.724, 15.927], [-6.623, 0.959, 15.943], [-9.55, -3.924, 16.016], [-4.378, -2.409, 16.049], [-6.095, -6.653, 16.779], [-8.233, -0.869, 17.823], [-3.569, -7.116, 17.928], [-7.106, 2.883, 18.078], [-5.27, -0.147, 18.456], [-2.669, 2.234, 18.436], [-2.337, -1.487, 18.392], [-4.983, -3.97, 18.237], [-11.587, -5.065, 18.567], [-8.121, -5.693, 18.624], [-9.953, 1.252, 18.919], [-9.48, -3.18, 19.119], [-3.611, 0.149, 21.409], [-8.396, 4.32, 21.466], [-4.977, 3.222, 20.896], [-3.468, -3.442, 21.516], [-7.504, 0.916, 21.032], [-5.84, -6.241, 20.865], [-10.214, -1.017, 20.942], [-6.909, -2.622, 20.698], [-4.713, -9.182, 21.408], [-9.523, -4.744, 21.789]]}, "structure_relaxed_in_r2scan": {"lattice_angstrom": [[-8.029, 5.667, 0.0], [-4.015, -11.333, 0.0], [-1.45, 7.538, 42.732]], "species": ["Ga", "Gd", "Gd", "Gd", "As", "Gd", "Gd", "Gd", "Gd", "Gd", "As", "As", "As", "As", "Gd", "Gd", "Gd", "As", "Gd", "Gd", "Gd", "Gd", "As", "Gd", "As", "As", "As", "Ga", "As", "Gd", "Gd", "Gd", "Al", "Al", "As", "Al", "Al", "Gd", "Ga", "As", "As", "As", "As", "Ga", "Ga", "As", "Ga", "Ga", "Al", "Al", "Al", "Al", "Al", "Al", "As", "As", "As", "As", "As", "Ga", "As", "Ga", "As", "Ga", "As", "Ga", "As", "Ga", "As", "Al", "Al", "Al", "Al", "Al", "As", "As", "As", "As", "As", "Ga", "As", "Ga", "As", "Ga", "As", "Ga", "As", "Ga", "As", "Al", "Al", "Al", "Al", "Al", "As", "As", "As", "As", "As", "Ga", "As", "Ga", "As", "Ga", "As", "Ga", "As", "Ga", "As", "Al", "Al", "Al", "Al", "Al", "As", "As", "As", "As", "As", "Ga", "As", "Ga", "As", "Ga", "As", "Ga", "As", "Ga", "As", "As", "As", "As", "As", "As", "Al", "Al", "Al", "Al", "Al", "Ga", "Ga", "Ga", "Ga", "As", "Ga", "As", "As", "As", "As", "Gd", "As", "As", "Al", "Gd", "As", "As", "Gd", "Gd", "Gd", "Al", "Al", "As", "Ga", "Al", "Gd", "Gd", "Gd", "Gd", "As", "Gd", "Al", "Gd", "As", "Gd", "As", "As", "Gd", "Gd", "Gd", "Gd", "Gd", "Gd", "Gd", "Gd", "Gd", "Ga", "As", "Gd", "Gd", "Gd", "Gd", "Gd", "Gd", "Gd", "Gd", "Gd", "Gd"], "cartesian_positions_angstrom": [[-3.222, 1.646, -19.386], [-6.097, -1.067, -17.851], [-6.423, 2.479, -18.765], [-8.976, -3.465, -17.902], [-10.742, -5.699, -18.505], [-1.519, -0.924, -19.088], [-1.724, -4.955, -18.522], [-4.345, -8.743, -18.782], [-5.397, -4.883, -17.912], [-7.96, -6.82, -18.461], [-8.65, -1.014, -16.579], [-0.732, -2.77, -17.056], [-3.905, -2.711, -18.903], [-5.547, -7.557, -16.525], [-3.48, 1.558, -16.36], [-11.352, -6.345, -15.846], [-3.071, -6.058, -15.272], [-5.266, -4.237, -15.134], [-7.575, 1.256, -15.08], [-3.161, -2.332, -15.582], [-7.251, -2.375, -14.505], [-7.251, -6.218, -14.661], [-5.424, 3.198, -14.758], [-4.294, -9.017, -14.337], [-9.585, -4.384, -14.385], [-1.859, -3.956, -13.568], [-1.795, 0.028, -14.312], [-8.834, -0.554, -12.645], [-5.206, -0.341, -15.1], [-4.494, -4.248, -12.4], [-3.948, 1.549, -12.841], [-10.052, -6.637, -12.264], [-7.017, -2.173, -11.41], [-9.476, -3.108, -12.215], [-7.325, -6.838, -11.887], [-5.484, -8.354, -11.714], [-3.378, -7.013, -12.298], [-1.924, -1.683, -11.937], [-4.824, -1.39, -12.505], [-2.128, -4.005, -10.073], [-6.11, 1.816, -10.388], [-10.034, -4.362, -10.113], [-6.075, -4.111, -9.939], [-8.073, 0.189, -10.256], [-8.04, 5.412, -10.145], [-2.12, 1.217, -10.098], [-3.908, -5.79, -9.999], [-7.953, -5.653, -9.823], [-4.42, -0.003, -10.164], [-10.001, -2.843, -8.073], [-6.055, -8.607, -8.083], [-2.071, -2.788, -7.999], [-6.064, 2.804, -8.103], [-6.069, -2.732, -7.95], [-8.069, -1.294, -8.122], [-4.037, -7.163, -8.014], [-8.032, -7.169, -7.954], [-8.054, 4.245, -7.978], [-4.079, -1.33, -8.077], [-8.029, -5.667, -6.022], [-6.022, 1.422, -6.022], [-8.029, 0.0, -6.022], [-10.037, -4.245, -6.022], [-4.015, -5.667, -6.022], [-6.022, -9.911, -6.022], [-4.015, 0.0, -6.022], [-6.022, -4.245, -6.022], [0.0, 0.0, -6.022], [-2.007, -4.245, -6.022], [-6.022, 2.833, -4.015], [-10.037, -2.833, -4.015], [-6.022, -8.5, -4.015], [-6.022, -2.833, -4.015], [-2.007, -2.833, -4.015], [-8.029, -7.089, -4.015], [-8.029, -1.422, -4.015], [-4.015, -7.089, -4.015], [-4.015, -1.422, -4.015], [-8.029, 4.245, -4.015], [-8.029, -5.667, -2.007], [-6.022, 1.422, -2.007], [-8.029, 0.0, -2.007], [-10.037, -4.245, -2.007], [-4.015, -5.667, -2.007], [-6.022, -9.911, -2.007], [-4.015, 0.0, -2.007], [-6.022, -4.245, -2.007], [0.0, 0.0, -2.007], [-2.007, -4.245, -2.007], [-6.022, 2.833, 0.0], [-10.037, -2.833, 0.0], [-6.022, -8.5, 0.0], [-6.022, -2.833, 0.0], [-2.007, -2.833, 0.0], [-8.029, -7.089, 0.0], [-8.029, -1.422, 0.0], [-4.015, -7.089, 0.0], [-4.015, -1.422, 0.0], [-8.029, 4.245, 0.0], [-8.029, -5.667, 2.007], [-6.022, 1.422, 2.007], [-8.029, 0.0, 2.007], [-10.037, -4.245, 2.007], [-4.015, -5.667, 2.007], [-6.022, -9.911, 2.007], [-4.015, 0.0, 2.007], [-6.022, -4.245, 2.007], [0.0, 0.0, 2.007], [-2.007, -4.245, 2.007], [-6.022, 2.833, 4.015], [-10.037, -2.833, 4.015], [-6.022, -8.5, 4.015], [-6.022, -2.833, 4.015], [-2.007, -2.833, 4.015], [-8.029, -7.089, 4.015], [-8.029, -1.422, 4.015], [-4.015, -7.089, 4.015], [-4.015, -1.422, 4.015], [-8.029, 4.245, 4.015], [-8.029, -5.667, 6.022], [-6.022, 1.422, 6.022], [-8.029, 0.0, 6.022], [-10.037, -4.245, 6.022], [-4.015, -5.667, 6.022], [-6.022, -9.911, 6.022], [-4.015, 0.0, 6.022], [-6.022, -4.245, 6.022], [0.0, 0.0, 6.022], [-2.007, -4.245, 6.022], [-8.004, 4.187, 7.961], [-8.017, -6.935, 8.197], [-8.033, -1.416, 8.016], [-4.051, -7.043, 8.072], [-4.047, -1.484, 8.021], [-6.107, -8.404, 7.906], [-10.062, -2.775, 7.978], [-5.901, 2.898, 7.983], [-6.065, -2.891, 8.07], [-2.015, -2.841, 8.02], [-7.966, 5.669, 9.862], [-7.992, 0.143, 9.897], [-4.13, 0.063, 9.901], [-8.507, -5.285, 10.986], [-10.298, -3.951, 10.051], [-4.023, -5.546, 10.084], [-2.043, 1.428, 9.87], [-6.12, -4.234, 10.137], [-6.003, 1.576, 10.009], [-2.009, -4.083, 10.118], [-6.641, -7.341, 11.255], [-7.488, 4.296, 11.983], [-7.839, -1.082, 12.061], [-5.96, -2.922, 12.197], [-1.837, 0.319, 12.388], [-4.221, -6.626, 12.466], [-4.481, -0.766, 12.365], [-10.093, -2.834, 12.617], [-9.921, 0.688, 12.758], [-6.204, 1.704, 12.891], [-3.536, -2.627, 13.723], [-8.759, 3.519, 13.954], [-3.416, 2.478, 13.558], [-8.162, -4.896, 13.68], [-10.938, -5.521, 13.898], [-6.961, -1.61, 14.732], [-5.365, -4.968, 14.619], [-4.895, -8.672, 15.021], [-3.552, 0.18, 15.316], [-10.037, -1.203, 15.386], [-8.758, -7.43, 15.619], [-8.358, 5.168, 16.073], [-9.791, 1.724, 16.006], [-6.475, 1.065, 15.943], [-9.599, -4.008, 16.088], [-4.413, -2.419, 16.109], [-6.181, -6.686, 16.787], [-8.206, -0.809, 17.844], [-3.591, -7.127, 17.91], [-7.019, 2.955, 18.334], [-5.278, -0.206, 18.369], [-2.803, 2.247, 18.453], [-2.277, -1.47, 18.552], [-4.956, -4.065, 18.296], [-11.711, -4.966, 18.795], [-8.123, -5.73, 18.792], [-9.943, 1.269, 19.018], [-9.432, -3.156, 19.05], [-3.71, 0.028, 21.366], [-8.349, 4.183, 21.805], [-4.903, 3.324, 21.261], [-3.525, -3.451, 21.482], [-7.499, 0.846, 21.109], [-5.753, -6.308, 20.873], [-10.285, -1.064, 20.984], [-6.962, -2.59, 20.745], [-5.066, -9.247, 21.586], [-9.86, -4.473, 21.717]]}}], "notes_on_the_results": {"notes": ["in cell 1 the two interfaces together are rich in the semiconductor's anions, as the search could choose among a face's endings and add atoms; a real contact with fewer to draw on could have another barrier", "in its cell the two crystals have mixed, so the interface isn't abrupt: the barrier there is that of the mixed layer found, and not of the contact's own crystal and face, and the interface energy includes the heat of that reaction, as far as this thin cell and short search let it go", "the search could add or remove atoms at the chemical potentials given, as if from a reservoir, and the interface energy includes what that gained; had the two crystals been their only source, with pure elements left over or the alloy's proportions shifted, the same cells would give −2.96 J/m², or less if those elements reacted in turn"]}, "run_times": ["structure search with the learned potential PET-MAD, 2 runs (197 to 210 atoms): 985 to 994 s each on 16 vCPUs (AMD EPYC).", "r²SCAN relaxation in our DFT code (197 atoms): 2,958 s on 60 vCPUs (Intel Xeon).", "r²SCAN single point in our DFT code (197 atoms): 2,376 s on 60 vCPUs (Intel Xeon)."]}